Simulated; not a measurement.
{"formula": "Cu2GaSe3", "space_group": "Cc", "property": "Bader charges", "method": {"name": "r²SCAN, with Bader's analysis of the density", "program": "our DFT code", "known_error": "In our tests on over 100 crystals, our DFT code's and VASP's mean charges of an element differed by 0.01 e in the median, and by about 0.3 e at most, in perchlorates, where our DFT code's match a calculation with all the electrons."}, "notes": ["Sites are numbered by element in the order of the structure's list, and are given only where an element's atoms differ by 0.05 e or more.", "A Bader charge is not an oxidation state: in a salt it's usually smaller, and in an alloy it also counts how the atoms share the space.", "Our own script averages the atoms' charges, and gives any maximum of the density on a bond between two like atoms of a non-metal or metalloid to those atoms.", "Electrons between the atoms, as in an electride, count as an atom's unless the density has a maximum there."], "values": {"mean_charges_e": {"Cu": 0.47, "Ga": 1.04, "Se": -0.66}, "charges_of_unlike_sites_e": {"Se1": -0.71, "Se2": -0.64, "Se3": -0.64}, "mean_basin_volumes_Å3": {"Cu": 14.7, "Ga": 14.8, "Se": 27.8}}, "structure": {"cell": {"a": 6.812, "b": 11.785, "c": 6.746, "beta": 109.51}, "sites": [["Cu", "4a", 0, 0.0832, 0], ["Cu", "4a", 0.0103, 0.2496, 0.5022], ["Ga", "4a", 0.015, 0.4138, 0.0114], ["Se", "4a", 0.3779, 0.0847, 0.1259], ["Se", "4a", 0.3806, 0.2529, 0.6288], ["Se", "4a", 0.3891, 0.4159, 0.1278]], "relaxed_in": "r²SCAN", "starting_structure": "a calculated one from the Open Quantum Materials Database"}, "ground_state": {"method": "r²SCAN", "program": "our DFT code", "energy_above_hull_meV_per_atom": 0, "magnetic_order": "none"}, "run_times": {"this_property": ["Our DFT code, r²SCAN single point with Bader charges (12 atoms, 360 k-points): 54 s on 16 vCPUs (Intel Xeon)."]}}